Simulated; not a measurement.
{"formula": "Mg2ScTa3N6", "space_group": "C2/m", "property": "band gap", "method": {"name": "HSE06, without phonons or spin–orbit coupling, but for the values that name the coupling", "program": "dft", "known_error": "In our tests HSE06 closed several narrow gaps, of up to 0.3 eV, and an optical one of 0.75 eV. A zero can also be false where the real crystal has a lower symmetry."}, "notes": ["The calculation keeps the crystal's symmetry, so it could miss a gap that needs orbitals or charges to order, or atoms to pair."], "values": {"band_gap_eV": 0.0, "band_gap_with_spin_orbit_eV": 0.0}, "structure": {"cell": {"a": 5.31, "b": 9.191, "c": 5.464, "beta": 108.82}, "sites": [["Mg", "4g", 0, 0.3341, 0], ["Sc", "2a", 0, 0, 0], ["Ta", "2d", 0, 0.5, 0.5], ["Ta", "4h", 0, 0.1741, 0.5], ["N", "4i", 0.2496, 0, 0.7383], ["N", "8j", 0.2486, 0.331, 0.7482]], "relaxed_in": "r²SCAN", "starting_structure": "a calculated one from the Alexandria database"}, "ground_state": {"method": "r²SCAN", "program": "dft", "energy_above_hull_meV_per_atom": 104, "band_gap_eV": 0.0, "band_gap_with_spin_orbit_eV": 0.0, "magnetic_order": "none"}, "notes_on_the_results": {"notes": ["When HSE06 is made self-consistent with spin–orbit coupling, there is still no gap."]}, "run_times": {"this_property": ["HSE06 single point with band energies (12 atoms, 5×5×5 k-mesh, bands at 12 k-points): 21 s on 16 vCPUs (AMD EPYC).", "HSE06 single point (12 atoms, 5×5×5 k-mesh): 17 s on 16 vCPUs (AMD EPYC).", "r²SCAN+SOC single point with band energies (12 atoms, 240 k-points, with a search for the band edges over many further k-points): 15 s on 16 vCPUs (AMD EPYC).", "HSE06+SOC single point with band energies (12 atoms, 5×5×5 k-mesh, bands at 4 k-points): 2.9 min on 16 vCPUs (AMD EPYC).", "Together these used 60 vCPU-minutes."]}}